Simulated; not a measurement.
{"title": "HBr breaking the Si–Si chain bond of (*Si)(*SiH)₂SiH, on Si(110), with one H on each top Si atom", "sort": "cleavage of a chain bond", "process": "chemical etching, by neutral molecules or atoms in a vacuum, with no ions, light or solvent", "equation": "(*Si)(*SiH)₂SiH + HBr(g) → (*Si)(*SiH)SiHBr + *SiH₂", "notation": "A star marks an atom that is bound to the rest of the solid, a dot a dangling bond, and (g) one molecule or atom in the gas.", "surface": "Si(110), with one H on each top Si atom.", "molecules": ["HBr, hydrogen bromide"], "series": [{"series": "A molecule breaks one of a surface atom's bonds (the proton's relay: none; the surface: Si(110), with one H on each top Si atom; the site: 1; the bond: to *SiH (a chain bond); the atom's end groups: H; the atom's bonds to the solid: 3)", "what_changes": "the etchant", "here": "HBr"}, {"series": "A molecule breaks one of a surface atom's bonds (the etchant: HBr; the proton's relay: none; the surface: Si(110), with one H on each top Si atom; the site: 1; the atom's end groups: H; the atom's bonds to the solid: 3; the kind of bond: one to the solid)", "what_changes": "the bond", "here": "to *SiH (a chain bond)"}, {"series": "A molecule breaks one of a surface atom's bonds (the etchant: HBr; the proton's relay: none; the surface: Si(110), with one H on each top Si atom; the site: 1; the bond: to *SiH (a chain bond); the atom's bonds to the solid: 3)", "what_changes": "the atom's end groups", "here": "H"}, {"series": "A molecule breaks one of a surface atom's bonds (the etchant: HBr; the proton's relay: none; the atom's end groups: H; the atom's bonds to the solid: 3; the kind of bond: one to the solid)", "what_changes": "the surface and its site, and where an atom has unlike bonds the one that breaks", "here": "Si(110), with one H on each top Si atom; site 1; (*Si)(*SiH)₂SiH; bond to *SiH (a chain bond)"}], "method": {"slab": "The slab was cut from the bulk crystal, with 5 atomic layers and an H-capped back. The lowest layer and its H are held. For this record DFT relaxed all but the 24 held atoms of the slab's 84 (Si₆₀H₂₄), in a periodic cell of 11.53 by 10.87 Å at 90° (1.25 nm²) that is 27.5 Å high. The cell's sides and the held atoms' places were set beforehand, with our DFT code, another plane-wave PAW code.", "dft": "Plane-wave PAW DFT in VASP 6.6.1, with a cutoff of 500 eV, a 2×2 mesh of k-points shifted from Γ by 0.5 and 0.5 of a step, Gaussian smearing of 0.01 eV and a dipole correction. Each gas is one molecule in a box, at the same cutoff. The PAW datasets are VASP's Br_GW, H_GW and Si, whose projectors are applied in real space on slabs. Structures were converged on r²SCAN+rVV10's own forces, to 0.03 eV/Å unless a doubt says otherwise, by our optimiser, in which a learned potential only chooses the next point. Each energy is then a single point from a fresh start, with its total moment held at a whole number. Where a closed shell on a slab had orbitals that polarise easily, or a narrow gap, a start with opposed moments was tried too, and a triplet if that won, if the gap was narrow or, in r²SCAN+rVV10, if one atom had filled and empty levels close together. A molecule with a small gap was tried at other total moments. Other methods began from r²SCAN+rVV10's moments, and on a slab kept an open shell's total. The lowest state is given, and that search can miss a lower one. The values in HSE06-D3(BJ), rev-vdW-DF2 and RPBE are such single points on r²SCAN+rVV10's structures, and not those methods' own minima or saddles. RPBE has no dispersion term, so can put a state that dispersion binds, as it does a large adsorbed molecule, far too high. Short launches in RPBE start each run, seed its spins, and print the charges of r²SCAN+rVV10's orbitals, which they then hold still. Their energies and forces, of which VASP can warn, aren't used. HSE06's exact exchange is on VASP's coarser grid (PRECFOCK = Fast), which by an estimate puts about 1% of such cases off by 0.02 to 0.05 eV, or over 10% of a small value.", "search": "Paths were searched with the potential PET-MAD (PET-MAD-S 1.6, learned from r²SCAN without spin), with D3(BJ) added. From 2 choices of reacting atoms it relaxed 96 poses with the bonds half made, tried to climb from 2 of them to saddles, and drove the bonds from 10 other starts, and found 3 paths, repeats included. 2 of the lowest paths were then tried in DFT. The record gives one that runs downhill from the gas if there is one, and otherwise the lowest, preferring those without side reactions. Each saddle has a negative curvature in DFT, and was followed down on both sides. A lower path, or another reaction altogether, may exist. Any barrier between the gas and the path's start wasn't searched for in DFT. Beside those counts, a second search from 22 new starts, with another learned potential, offered DFT one further path. The lowest product was also sought by a second search, from new starts.", "clusters": "A value “on a cluster” is the slab's in HSE06-D3(BJ), plus the named method's less HSE06-D3(BJ)'s on H15BrSi6, which is cut from each structure around the reacting atoms, with H on its 10 cut bonds. A gas is its own cluster. Those runs are PySCF's, all-electron and scalar-relativistic (X2C), with density fitting and no counterpoise correction. The functionals are in x2c-TZVPPall with added diffuse functions, and the VV10 and rVV10 terms are evaluated on densities that were converged without them. CCSD(T) is on restricted Hartree–Fock orbitals in x2c-TZVPPall, with a frozen core, and without the empty natural orbitals that MP2 and HSE06 hardly fill. MP2 adds those orbitals and the step to x2c-QZVPPall with diffuse functions, without extrapolating. Whatever the cluster leaves out, such as most of a molecule's binding by dispersion, stays the hybrid's. As a test of the cut, the change from r²SCAN+rVV10 to HSE06-D3(BJ) in the barrier differs by 0.01 eV between cluster and slab, or 0% of that value. In six steps of deposition, ωB97M-V's values on a cluster lay a mean 0.07 eV (6%) from its values on the whole slab in our DFT code, mostly binding more, and 0.19 eV (25%) for one adsorption.", "zero_point_terms": "They are harmonic, from the vibrations of 12 atoms at and around the reacting bonds, with all the others held. DFT's are from central differences of 0.03 Å, which soften the turning of an X–H, so that a free H₂'s or HF's reads up to about 200i cm⁻¹. "}, "known_errors": ["Where 17 saddles from the same search were set against experiments, mostly for small molecules on silicon and metals, r²SCAN+rVV10's energy from the gas was off by 0.38 eV on average (70% of their mean size), and too low in 16. Against seven measured activation energies of eliminations from silanes, halodisilanes and germanes in the gas, r²SCAN+rVV10 with zero-point terms was off by 0.18 eV on average (8%), and missed our mark on the changes between like reactions (0.28 eV off, or about 100% of their mean size). On those molecules ωB97M-V (7%) and CCSD(T) (5%) met our marks. The highest step of one atom's removal didn't predict the measured activation energies of eight whole etches of Si and SiO₂, and missed our mark. Three of those, all by halogens or their atoms, had a stage for which no path to a stable product was found, and the other five were off by 0.8 eV on average (about 80%). These checks, and any counts of repeated searches, are from calculations in our DFT code, another code. The quickest 26 of 28 steps that were searched afresh in both codes had the same sort of outcome, though in one a search found only a part of the path. Their r²SCAN+rVV10 barriers and other energies differed by a mean 0.018 eV (under 2%), and by at most 0.05 eV but for two reaction energies (0.13 and 0.28 eV), whose searches probably found different products. The other 2 weren't compared.", "In a random 44 steps with a whole barrier, a harder search from another seed moved that by a mean 0.04 eV (3%), and lowered no highest saddle by over 0.05 eV, but in two it found only a barrier 0.3 or 0.5 eV (5 or 48%) higher. Of eight with a partial or stray path, it lowered one by 1.05 eV (75% of those barriers' mean). Of 11 with no barrier, it gave a saddle in one. ", "Energies are electronic ones, extrapolated to no smearing, with no zero-point, thermal or entropy terms and no spin–orbit coupling. They hold for this slab and coverage, and the slab's size wasn't varied for this case."], "reacting_bonds": {"mechanism_searched": "The reacting Si atom gains Br, and the Si atom from which it parts gains H.", "site_and_mechanism": "directly", "bonds_to_form": ["Si49–Br85", "Si58–H86"], "bonds_to_break": ["Br85–H86", "Si49–Si58"]}, "outcome": "One saddle was found on the path.", "values": [{"quantity": "barrier", "definition": "The energy of the saddle less that of the path's start.", "eV": {"r²SCAN+rVV10": 1.59, "CCSD(T) on a cluster": 1.86, "HSE06-D3(BJ)": 1.68, "rev-vdW-DF2": 1.47, "RPBE": 1.69, "ωB97M-V on a cluster": 1.76}, "agreement": "The slab's 3 methods with dispersion span 0.21 eV, or 13% of r²SCAN+rVV10's value.", "zero_point_term_to_add_eV": {"r²SCAN+rVV10": -0.02}}, {"quantity": "saddle's energy from the gas", "definition": "The energy of the saddle less that of the reactants apart. It's negative where the saddle lies below the gas's level.", "eV": {"r²SCAN+rVV10": 1.43, "CCSD(T) on a cluster": 1.7, "HSE06-D3(BJ)": 1.48, "rev-vdW-DF2": 1.31, "RPBE": 1.74, "ωB97M-V on a cluster": 1.61}, "agreement": "The slab's 3 methods with dispersion agree on the sign, and span 0.17 eV, or 12% of r²SCAN+rVV10's value. RPBE, without dispersion, has the same sign as r²SCAN+rVV10.", "zero_point_term_to_add_eV": {"r²SCAN+rVV10": 0.0}}, {"quantity": "reverse barrier", "definition": "The energy of the saddle less that of the path's end.", "eV": {"r²SCAN+rVV10": 1.33, "CCSD(T) on a cluster": 1.64, "HSE06-D3(BJ)": 1.47, "rev-vdW-DF2": 1.22, "RPBE": 1.03, "ωB97M-V on a cluster": 1.66}, "agreement": "The slab's 3 methods with dispersion span 0.25 eV, or 19% of r²SCAN+rVV10's value.", "zero_point_term_to_add_eV": {"r²SCAN+rVV10": -0.08}}, {"quantity": "largest rise", "definition": "Each method's own largest rise from one state to a later one, between the reactants and the products, among the states that it calculated. In r²SCAN+rVV10 it's from the path's start to the saddle.", "eV": {"r²SCAN+rVV10": 1.59, "CCSD(T) on a cluster": 1.86, "HSE06-D3(BJ)": 1.68, "rev-vdW-DF2": 1.47, "RPBE": 1.74, "ωB97M-V on a cluster": 1.76}, "agreement": "The slab's 3 methods with dispersion span 0.21 eV, or 13% of r²SCAN+rVV10's value.", "zero_point_term_to_add_eV": {"r²SCAN+rVV10": -0.02}}, {"quantity": "adsorption energy", "definition": "The energy of the path's start less that of the reactants apart. It's negative where the gas binds, before it reacts. Only places near the reacting sites were searched.", "eV": {"r²SCAN+rVV10": -0.15, "CCSD(T) on a cluster": -0.15, "HSE06-D3(BJ)": -0.2, "rev-vdW-DF2": -0.17, "RPBE": 0.05, "ωB97M-V on a cluster": -0.15}, "agreement": "The slab's 3 methods with dispersion agree on the sign, and span 0.05 eV, or 33% of r²SCAN+rVV10's value. RPBE, without dispersion, has the opposite sign to r²SCAN+rVV10.", "zero_point_term_to_add_eV": {"r²SCAN+rVV10": 0.02}}, {"quantity": "reaction energy", "definition": "The energy of the path's end less that of the reactants apart. It's negative where the step releases energy. The product is the minimum in which this path ends, and may not be the lowest.", "eV": {"r²SCAN+rVV10": 0.1, "CCSD(T) on a cluster": 0.06, "HSE06-D3(BJ)": 0.01, "rev-vdW-DF2": 0.09, "RPBE": 0.7, "ωB97M-V on a cluster": -0.05}, "agreement": "The slab's 3 methods with dispersion agree on the sign, and span 0.09 eV. RPBE, without dispersion, has the same sign as r²SCAN+rVV10. ωB97M-V on a cluster has the opposite sign to r²SCAN+rVV10.", "zero_point_term_to_add_eV": {"r²SCAN+rVV10": 0.08}}], "rate_constants": {"about": "log₁₀ of rates in s⁻¹ over one saddle at one site, by harmonic transition-state theory. Each takes its method's energies, and r²SCAN+rVV10's quantum vibrations of the atoms that the zero-point terms cover, with those under 50 cm⁻¹ raised to that. The spread is that of the methods with dispersion. It isn't the whole error, since tunnelling, other paths, anharmonic motion and the other atoms' entropy are left out. None is given where a barrier is too low for the theory, or from a molecule that the method binds by under 3kT. They haven't been checked against measurements, and aren't rates of growth or etching.", "tables": [{"of": "From the gas over the saddle. It's for a free site and an ideal gas at 1 Torr, and holds while adsorbed molecules mostly desorb again. None is given where they would mostly fill the site.", "rates": [{"celsius": 25, "log10_per_second": {"r²SCAN+rVV10": -21.5, "CCSD(T) on a cluster": -26.0, "HSE06-D3(BJ)": -22.3, "rev-vdW-DF2": -19.3, "RPBE": -26.6, "ωB97M-V on a cluster": -24.4}, "spread_in_decades": 6.7}, {"celsius": 250, "log10_per_second": {"r²SCAN+rVV10": -10.9, "CCSD(T) on a cluster": -13.5, "HSE06-D3(BJ)": -11.3, "rev-vdW-DF2": -9.7, "RPBE": -13.8, "ωB97M-V on a cluster": -12.6}, "spread_in_decades": 3.8}, {"celsius": 600, "log10_per_second": {"r²SCAN+rVV10": -5.1, "CCSD(T) on a cluster": -6.7, "HSE06-D3(BJ)": -5.4, "rev-vdW-DF2": -4.4, "RPBE": -6.9, "ωB97M-V on a cluster": -6.1}, "spread_in_decades": 2.3}]}, {"of": "From the path's start over the saddle. The molecule can desorb instead, so this doesn't rank gases by how readily they react.", "rates": [{"celsius": 25, "log10_per_second": {"r²SCAN+rVV10": -14.3, "CCSD(T) on a cluster": -18.9, "HSE06-D3(BJ)": -15.9, "rev-vdW-DF2": -12.4, "RPBE": null, "ωB97M-V on a cluster": -17.2}, "spread_in_decades": 6.5}, {"celsius": 250, "log10_per_second": {"r²SCAN+rVV10": null, "CCSD(T) on a cluster": null, "HSE06-D3(BJ)": -3.9, "rev-vdW-DF2": -1.8, "RPBE": null, "ωB97M-V on a cluster": null}}]}, {"of": "Backwards from the path's end over the saddle.", "rates": [{"celsius": 25, "log10_per_second": {"r²SCAN+rVV10": -8.5, "CCSD(T) on a cluster": -13.8, "HSE06-D3(BJ)": -10.8, "rev-vdW-DF2": -6.6, "RPBE": -3.5, "ωB97M-V on a cluster": -14.1}, "spread_in_decades": 7.5}, {"celsius": 250, "log10_per_second": {"r²SCAN+rVV10": 0.8, "CCSD(T) on a cluster": -2.2, "HSE06-D3(BJ)": -0.5, "rev-vdW-DF2": 1.9, "RPBE": 3.7, "ωB97M-V on a cluster": -2.4}, "spread_in_decades": 4.3}, {"celsius": 600, "log10_per_second": {"r²SCAN+rVV10": 5.8, "CCSD(T) on a cluster": 4.0, "HSE06-D3(BJ)": 5.0, "rev-vdW-DF2": 6.4, "RPBE": 7.5, "ωB97M-V on a cluster": 3.9}, "spread_in_decades": 2.5}]}]}, "notes": ["A separate search over sites and conformers found no product of this equation alone that lies more than 0.05 eV below this path's."], "states": {"about": "All of these are r²SCAN+rVV10's, unless a key names another method. An atom's number is its place in the cell, and a bonded neighbour is any atom within about 1.3 times the sum of the covalent radii, which at a saddle can be a mere contact. Energies count from the surface before the step, with any arriving gas far away. An imaginary wavenumber is from DFT's curvature along a direction that the optimiser's model gave, so its size is roughly a lower limit. Stiff vibrations are the harmonic ones above 1300 cm⁻¹, of the atoms around the reacting bonds alone. A slab's gap and edges are those of the whole thin slab at its k-points, surface states and underside included, so they aren't the material's own. Those points omit Γ, so they can overstate even the slab's gap, and serve only to compare states. Where a molecule has no bound empty level, its LUMO is a state of its box. The dipole is the whole cell's, and is positive where its positive end is on top. Bader's charges are left out where their basins were doubtful, and on a slab with covalent bonds between like atoms, where their signs can mislead. Hirshfeld's are on another scale, and are usually several times smaller. ", "in_order": [{"state": "the surface before the step", "is": "a minimum", "lengths_Å": {"Si49–Si58": 2.34}, "stiff_vibrations_per_cm": [2145, 2145, 2147, 2151], "bonded_neighbours_Å": {"Si49": "H73 1.49, Si56 2.34, Si58 2.34, Si46 2.35", "Si58": "H82 1.49, Si51 2.34, Si49 2.34, Si40 2.35"}, "hirshfeld_charges_e": {"Si49": 0.07, "Si58": 0.07}, "gap_eV": {"r²SCAN+rVV10": 2.07, "HSE06-D3(BJ)": 2.51}, "band_edges_from_the_vacuum_eV": {"r²SCAN+rVV10": {"highest_filled": -5.31, "lowest_empty": -3.23}, "HSE06-D3(BJ)": {"highest_filled": -5.54, "lowest_empty": -3.03}}, "dipole_e_Å": 0.0}, {"state": "the arriving gas", "is": "a molecule of HBr", "lengths_Å": {"Br85–H86": 1.42}, "stiff_vibrations_per_cm": [2650], "bonded_neighbours_Å": {"Br85": "H86 1.42", "H86": "Br85 1.42"}, "hirshfeld_charges_e": {"Br85": -0.09, "H86": 0.09}, "homo_lumo_gap_eV": {"r²SCAN+rVV10": 6.77, "HSE06-D3(BJ)": 7.31}}, {"state": "the path's start", "is": "a minimum", "energy_eV": -0.15, "lengths_Å": {"Si49–Br85": 4.14, "Si58–H86": 2.97, "Br85–H86": 1.43, "Si49–Si58": 2.35}, "stiff_vibrations_per_cm": [2085, 2150, 2157, 2160, 2512], "bonded_neighbours_Å": {"Si49": "H73 1.49, Si56 2.34, Si58 2.35, Si46 2.35", "Si58": "H82 1.50, Si51 2.34, Si49 2.35, Si40 2.35", "Br85": "H86 1.43", "H86": "Br85 1.43"}, "hirshfeld_charges_e": {"Si49": 0.06, "Si58": 0.06, "Br85": -0.06, "H86": 0.06}, "gap_eV": {"r²SCAN+rVV10": 2.07, "HSE06-D3(BJ)": 2.51}, "dipole_e_Å": -0.17}, {"state": "the saddle", "is": "a saddle", "energy_eV": 1.43, "lengths_Å": {"Si49–Br85": 2.82, "Si58–H86": 1.67, "Br85–H86": 2.14, "Si49–Si58": 2.82}, "angles_deg": {"H86–Br85–Si49": 35, "Si58–Si49–Br85": 80, "Br85–H86–Si58": 146, "Si49–Si58–H86": 31}, "imaginary_wavenumber_per_cm": 398, "stiff_vibrations_per_cm": [1713, 2169, 2177, 2202, 2209], "bonded_neighbours_Å": {"Si49": "H73 1.48, H86 1.64, Si56 2.33, Si46 2.42, Si58 2.82, Br85 2.82", "Si58": "H82 1.49, H86 1.67, Si51 2.32, Si40 2.35, Si49 2.82", "Br85": "Si49 2.82", "H86": "Si49 1.64, Si58 1.67"}, "hirshfeld_charges_e": {"Si49": 0.15, "Si58": 0.15, "Br85": -0.28, "H86": -0.04}, "gap_eV": {"r²SCAN+rVV10": 1.92, "HSE06-D3(BJ)": 2.36}, "dipole_e_Å": -0.68}, {"state": "the path's end", "is": "a minimum", "energy_eV": 0.1, "lengths_Å": {"Si49–Br85": 2.26, "Si58–H86": 1.49, "Br85–H86": 2.78, "Si49–Si58": 3.5}, "stiff_vibrations_per_cm": [2137, 2165, 2169, 2186, 2197], "bonded_neighbours_Å": {"Si49": "H73 1.48, Br85 2.26, Si56 2.34, Si46 2.37", "Si58": "H86 1.49, H82 1.49, Si40 2.31, Si51 2.33", "Br85": "Si49 2.26", "H86": "Si58 1.49"}, "hirshfeld_charges_e": {"Si49": 0.13, "Si58": 0.11, "Br85": -0.05, "H86": -0.09}, "gap_eV": {"r²SCAN+rVV10": 2.05, "HSE06-D3(BJ)": 2.48}, "dipole_e_Å": -0.13}]}, "structures": {"about": "Positions in Å of the reacting groups and the atoms that hold them, with the vacuum along +z. The minima and saddles are r²SCAN+rVV10's. The slab is periodic in its plane, so two bonded atoms may be printed a cell apart.", "the path's start": "Si40 7.69 6.80 12.95; Si46 5.77 2.72 12.96; Si49 5.76 4.09 14.88; Si51 9.61 4.08 14.87; Si56 3.84 5.43 14.87; Si58 7.69 5.42 14.84; H73 5.78 3.21 16.09; H82 7.71 6.32 16.05; Br85 5.86 5.70 18.69; H86 6.65 6.05 17.55", "the saddle": "Si40 7.64 6.79 12.92; Si46 5.81 2.82 13.00; Si49 5.53 3.99 15.11; Si51 9.66 4.02 14.85; Si56 3.76 5.48 14.91; Si58 7.88 5.52 14.88; H73 5.44 2.75 15.91; H82 8.03 6.48 16.00; Br85 5.74 4.91 17.76; H86 6.71 4.85 15.85", "the path's end": "Si40 7.76 6.88 12.87; Si46 5.75 2.68 13.03; Si49 5.10 3.57 15.13; Si51 9.53 4.10 14.85; Si56 3.73 5.45 14.91; Si58 7.85 5.71 14.86; H73 4.07 2.56 15.50; H82 8.08 6.63 16.01; Br85 6.33 3.37 17.01; H86 6.44 5.26 14.96"}, "run_times": ["search for the step's paths with the learned potential PET-MAD and D3(BJ) (86 atoms): 1,809 s on 16 vCPUs (AMD EPYC).", "starts for a second search with the learned potential PET-MAD and D3(BJ) (86 atoms): 243 s on 8 vCPUs (AMD EPYC).", "searches for saddles and their ends with a learned potential, and not DFT (86 atoms): 41 s on one shared H100.", "single points on a second search's paths with the learned potential PET-MAD and D3(BJ) (86 atoms): 27 s on 4 vCPUs (AMD EPYC).", "search for the lowest product with the learned potential PET-MAD and D3(BJ) (86 atoms): 262 s on 16 vCPUs (AMD EPYC).", "first guesses at the step's saddles with the learned potential PET-MAD and D3(BJ) (86 atoms): 292 s on 16 vCPUs (AMD EPYC).", "relaxations with a learned potential, and not DFT (86 atoms): 24 s on one shared H100.", "checks of the proposed structures with the learned potential PET-MAD and D3(BJ) (86 atoms): 20 s on 8 vCPUs (AMD EPYC).", "single points of a molecule or a capped cluster in HSE06-D3(BJ), ωB97M-V, r²SCAN+rVV10, in a triple-zeta basis, in PySCF, 5 runs (2 to 22 atoms): 10 to 221 s each on 8 vCPUs (AMD EPYC).", "CCSD(T) of a molecule or a capped cluster in a triple-zeta basis, with MP2 in a quadruple-zeta one, in PySCF, 2 runs (2 to 20 atoms): 9 to 345 s each on 8 vCPUs (AMD EPYC).", "CCSD(T) of a molecule or a capped cluster in a triple-zeta basis, with MP2 in a quadruple-zeta one, in PySCF, 3 runs (22 atoms): 706 to 879 s each on 16 vCPUs (AMD EPYC)."]}